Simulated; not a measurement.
{"formula": "Ba2PtGa", "space_group": "R3m", "property": "a calculation that gave no result", "of": {"calculation": "the spins' linear response", "settings": {"transition": "Curie", "functional": "r2SCAN"}}, "method": {"name": "the spins' linear response, for the crystal as relaxed in r²SCAN+rVV10", "program": "dft"}, "caution": "The crystal's structure or ground state is in some doubt; see the notes after the results.", "structure": {"cell": {"a": 4.483, "c": 25.746}, "sites": [["Ba", "3a", 0, 0, 0], ["Ba", "3a", 0, 0, 0.1649], ["Pt", "3a", 0, 0, 0.4162], ["Ga", "3a", 0, 0, 0.749]], "relaxed_in": "r²SCAN+rVV10", "starting_structure": "a calculated one from the Alexandria database"}, "ground_state": {"method": "r²SCAN+rVV10", "program": "dft", "energy_above_hull_meV_per_atom": 28, "magnetic_order": "ferromagnetic", "kind_of_order_is_decided_in_this_method": false}, "notes_on_the_results": {"notes": ["The calculation in r²SCAN gave no ordering temperature. The response couldn't be completed, as happens where a moment dies on the finer mesh or the state is unstable, so there are no values.", "The remaining notes are on the crystal's structure and ground state.", "The magnetic order is undecided, since no order with opposed spins was tried. DFT often gives a metal weak moments that the real one lacks, so this one's may not be real."]}, "run_times": {"this_calculation": ["r²SCAN single point (4 atoms, 108 k-points, spin-polarised, light settings): 10 s on 4 vCPUs (AMD EPYC).", "r²SCAN single point with exchange couplings, stopped by an error (4 atoms, 784 k-points, spin-polarised): 3.7 min on 16 vCPUs (AMD EPYC).", "Together these used 60 vCPU-minutes."]}}